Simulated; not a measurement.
{"reaction": "Cr(C6H6)(CO)3 → Cr(CO)3 + C6H6", "what": "Loss of C6H6 from (benzene)tricarbonylchromium as a neutral molecule, in the gas", "ligands": {"C6H6": "benzene", "CO": "carbonyl"}, "about": "Each species is calculated as one uncharged molecule in vacuum, in its lowest form found, whatever its form in a real solid, liquid or vapour. Molecules are chosen to fill series, and some have never been made.", "series": ["Loss of C6H6 from M(C6H6)(CO)3 as a neutral molecule, in the gas"], "method": {"program": "Our DFT code, in Gaussian basis sets, with all electrons and scalar relativity (X2C).", "structures": "Shapes, conformers and spins were searched with the learned potential OrbMol-v2. The lowest few of each spin were then relaxed in PBE0-D3(BJ), which also gave the harmonic vibrations. That used x2c-TZVPPall on C and H, and the energies' basis on other atoms.", "energies": "Single points on those structures, each with a search for lower electronic states, in x2c-TZVPPall (quadruple zeta from K on) with added diffuse functions, and with no counterpoise correction. Open shells are unrestricted, and so is a singlet where that lowers it. Each species has the spin that is lowest in ωB97M-V, which is the main method. ωB97M(2) is a double hybrid. Its second-order term can fail badly for a partly filled d shell, above all in the first row.", "CCSD(T)": "On restricted Hartree–Fock orbitals, in x2c-TZVPPall, plus MP2's change on going to x2c-QZVPPall with added diffuse functions. Hf to Hg instead have cc-pwCVTZ-PP and cc-pwCVQZ-PP, with core potentials. The valence is correlated, with any shells just under it, and the rest is frozen. It isn't extrapolated to a complete basis.", "ωB97M-V in PySCF": "A repeat in a second code, PySCF, on the same structures, in def2-TZVPPD, which has core potentials beyond Kr and otherwise no relativity.", "thermal_terms": "An ideal gas at 1 bar, of rigid rotors with PBE0-D3(BJ)'s unscaled harmonic vibrations. The entropy of modes under about 100 cm⁻¹ is damped by Grimme's formula. Only one conformer counts, so entropies and free energies of floppy molecules are rough. All the methods share these terms, and the spin–orbit shift.", "charges_and_bond_orders": "Intrinsic charges and spin populations come from our DFT code's own form of intrinsic atomic orbitals, and bond orders are Wiberg–Mayer indices in similar orbitals.", "spin_orbit_coupling": "Only degenerate radicals' first-order lowering is counted, from their PBE0 orbitals, or for a free atom from our DFT code's built-in PBE atom."}, "check_against_measurements": "This reaction counts as unchecked, as the check had too few cases like it. On 25 measured binding enthalpies of neutral ligands (mostly CO on transition metals, and amines and ethers on group 13), ωB97M-V is off by a mean of 13 kJ/mol (12%), and misses the marks that were set beforehand.", "check_of_the_search": "Of 139 random reactions that were searched again, with 2.5 times the effort and other random starts, 0 of 263 species and 2 of 32 saddles came out over 4 kJ/mol lower. The largest fall in a barrier was 41 kJ/mol (13%). The reaction enthalpies moved by a mean of 0.1 kJ/mol (0.04%). That leaves out 1 whose repeat hadn't ended.", "doubts": ["Some of these results are doubtful; see the notes after them."], "products_less_reactants": {"enthalpy_at_298_K_kJ_per_mol": {"ωB97M-V": 264.0, "PBE0-D3(BJ)": 264.3, "r²SCAN-D4": 308.3, "ωB97M(2)": 442.3, "CCSD(T)": 358.6, "ωB97M-V in PySCF": 255.9}, "agreement": "The 6 values agree on its sign. They span 186 kJ/mol, or 71% of ωB97M-V's.", "its_parts_kJ_per_mol": {"ωB97M-V electronic energy": 276.1, "spin–orbit shift": 0.0, "PBE0-D3(BJ) zero-point energy": -17.6, "heating to 298 K": 5.5}, "PBE0-D3(BJ)_entropy_at_298_K_J_per_mol_K": 223, "ωB97M-V_Gibbs_energy_at_1_bar_kJ_per_mol": {"298 K": 197, "500 K": 152, "700 K": 107}, "D3(BJ)_dispersion's_part_of_PBE0's_value_kJ_per_mol": 21.8}, "the_broken_bond_in_PBE0-D3(BJ)": {"ligand": "C6H6", "binds": "by 6 of its 6 possible donor atoms", "distances_Å": {"Cr–C": [2.188, 2.188, 2.188, 2.188, 2.188, 2.188]}, "sum_of_those_bonds'_orders": 1.48, "ligand's_intrinsic_charge_e": -0.06, "ligand's_Bader_charge_e": -0.16, "electronic_energy_to_part_the_unrelaxed_fragments_kJ_per_mol": 415, "their_relaxation_afterwards_kJ_per_mol": {"the rest": -131, "the ligand": -7}}, "ceilings_on_the_rate": {"method": "A rough ceiling, as no path was searched: the equilibrium constant, times the rate at which the two products would rejoin if every collision of hard spheres 5 Å across did so, and at most kT/h. A barrier to rejoining, a change of spin or the need to line up makes the real rate lower, perhaps by powers of ten. It's the forward rate alone, in the high-pressure limit, so a small molecule at a reactor's pressure can be far slower, and a surface far faster. The rates aren't checked against measurements, and an error of 10 kJ/mol changes one 8-fold at 300 °C. The methods share their entropies, whose error can be tenfold too, and isn't in the spread.", "200 °C": {"log10_of_the_rate_per_s": {"ωB97M-V": -7.7, "PBE0-D3(BJ)": -7.7, "r²SCAN-D4": -12.6, "ωB97M(2)": -27.4, "CCSD(T)": -18.1}, "spread_across_methods_in_powers_of_ten": 19.7, "in_ωB97M-V": {"set_by": "the products' parting", "ΔH_kJ_per_mol": 264, "log10_of_the_prefactor_of_exp(−ΔH/RT)_per_s": 21.4}}, "300 °C": {"log10_of_the_rate_per_s": {"ωB97M-V": -2.6, "PBE0-D3(BJ)": -2.7, "r²SCAN-D4": -6.7, "ωB97M(2)": -18.9, "CCSD(T)": -11.3}, "spread_across_methods_in_powers_of_ten": 16.3, "in_ωB97M-V": {"set_by": "the products' parting", "ΔH_kJ_per_mol": 263, "log10_of_the_prefactor_of_exp(−ΔH/RT)_per_s": 21.3}}, "400 °C": {"log10_of_the_rate_per_s": {"ωB97M-V": 0.9, "PBE0-D3(BJ)": 0.9, "r²SCAN-D4": -2.5, "ωB97M(2)": -12.9, "CCSD(T)": -6.4}, "spread_across_methods_in_powers_of_ten": 13.8, "in_ωB97M-V": {"set_by": "the products' parting", "ΔH_kJ_per_mol": 262, "log10_of_the_prefactor_of_exp(−ΔH/RT)_per_s": 21.2}}}, "species": [{"species": "Cr(C6H6)(CO)3", "name": "(benzene)tricarbonylchromium", "formula": "C9H6CrO3", "spin": "singlet", "spins_tried": ["singlet", "triplet", "quintet"], "starts_relaxed": {"by the learned potential": 38, "by DFT, until clearly higher": 4}, "in_PBE0-D3(BJ)": {"bonds_to_the_centre": [{"ligand": "C6H6", "count": 1, "binds": "by 6 of its 6 possible donor atoms", "distances_Å": {"Cr–C": [2.188, 2.188, 2.188, 2.188, 2.188, 2.188]}, "sum_of_those_bonds'_orders": 1.48, "ligand's_intrinsic_charge_e": -0.06}, {"ligand": "CO", "count": 3, "distances_Å": {"Cr–C": 1.833}, "bond_order": 1.02, "relaxed_force_constant_N_per_m": 296, "ligand's_intrinsic_charge_e": -0.13}], "angles_degrees": {"C–Cr–C": [89], "C–Cr–C6H6": [126]}, "centre's_charge_e": {"intrinsic": 0.44, "Bader": 1.09}, "dipole_moment_D": 5.21, "highest_filled_level_eV": -6.16, "orbital_gap_eV": 5.16, "zero_point_energy_kJ_per_mol": 341.1, "entropy_at_298_K_J_per_mol_K": 432, "strongest_harmonic_infrared_bands_[cm⁻¹,km/mol]": [[559, 45], [669, 133], [698, 147], [2032, 2019], [2089, 1240]], "atoms_Å": "Cr 0.000 0.000 0.000; C 2.168 0.187 -0.219; C 1.794 0.743 1.007; C 0.795 1.744 1.054; C 0.182 2.176 -0.126; C 0.561 1.613 -1.367; C 1.549 0.624 -1.413; H 2.898 -0.610 -0.251; H 2.234 0.377 1.924; H 0.473 2.141 2.007; H -0.613 2.907 -0.085; H 0.055 1.914 -2.273; H 1.806 0.161 -2.356; C -0.613 -0.686 1.585; O -0.986 -1.105 2.587; C -1.736 0.106 -0.579; O -2.819 0.188 -0.948; C 0.075 -1.707 -0.663; O 0.137 -2.772 -1.085"}}, {"species": "Cr(CO)3", "name": "tricarbonylchromium", "formula": "C3CrO3", "spin": "quintet", "⟨S²⟩_in_ωB97M-V": 6.099, "spins_tried": ["singlet", "triplet", "quintet"], "electronic_energies_of_other_low_spins_over_this_one_kJ_per_mol": {"singlet": {"ωB97M-V": 16.8, "PBE0-D3(BJ)": 16.7, "r²SCAN-D4": -20.3, "ωB97M(2)": -97.3}, "triplet": {"ωB97M-V": 45.1, "PBE0-D3(BJ)": 34.9, "r²SCAN-D4": 19.8, "ωB97M(2)": 1.4}}, "starts_relaxed": {"by the learned potential": 54, "by DFT, until clearly higher": 16}, "in_PBE0-D3(BJ)": {"bonds_to_the_centre": [{"ligand": "CO", "count": 2, "distances_Å": {"Cr–C": 1.97}, "bond_order": 0.74, "relaxed_force_constant_N_per_m": 175, "ligand's_intrinsic_charge_e": -0.18}, {"ligand": "CO", "count": 1, "distances_Å": {"Cr–C": 1.951}, "bond_order": 0.73, "relaxed_force_constant_N_per_m": 181, "ligand's_intrinsic_charge_e": -0.24}], "angles_degrees": {"C–Cr–C": [102, 156]}, "centre's_charge_e": {"intrinsic": 0.59, "Bader": 0.95}, "centre's_intrinsic_spin_population": 3.79, "dipole_moment_D": 0.92, "highest_filled_level_eV": -5.12, "orbital_gap_eV": 2.23, "zero_point_energy_kJ_per_mol": 58.4, "entropy_at_298_K_J_per_mol_K": 387, "strongest_harmonic_infrared_bands_[cm⁻¹,km/mol]": [[402, 32], [476, 50], [507, 88], [2048, 1251], [2066, 2679]], "atoms_Å": "Cr 0.000 0.000 0.000; C 1.018 -0.599 -1.577; O 1.614 -0.902 -2.498; C 0.097 1.941 -0.165; O 0.154 3.079 -0.262; C -1.060 -0.220 1.646; O -1.676 -0.303 2.600"}}, {"species": "C6H6", "name": "benzene", "formula": "C6H6", "smiles": "c1ccccc1", "spin": "singlet"}], "notes_on_the_results": {"doubts": ["ωB97M-V's reaction energy is 95 kJ/mol below CCSD(T)'s 371 (both electronic), so the main value is unsure.", "The reaction energy by ωB97M(2) lies 134 kJ/mol outside the range of ωB97M-V, PBE0-D3(BJ) and r²SCAN-D4. Either side may be wrong, as where one determinant describes a species badly.", "The methods disagree on the spin of Cr(CO)3: the singlet is lower in r²SCAN-D4 and ωB97M(2). Every value is for the quintet.", "Our DFT code warned of Cr(C6H6)(CO)3 in CCSD(T) (failed full ci check), so that method's value is less sure."]}, "run_times": ["search over shapes, conformers and spins, with the learned potential OrbMol-v2, 3 runs (7 to 19 atoms): 19 to 125 s each on 4 vCPUs (AMD EPYC, Intel Xeon).", "PBE0-D3(BJ) relaxations and vibrations, in our DFT code (19 atoms): 1,355 s on 8 vCPUs (AMD EPYC).", "single points in four functionals, with PBE0's charges and bond orders, in our DFT code (19 atoms): 367 s on 8 vCPUs (AMD EPYC).", "PBE0-D3(BJ) relaxations and vibrations, in our DFT code, 2 runs (7 to 12 atoms): 37 to 4,983 s each on 4 vCPUs (AMD EPYC).", "single points in four functionals, with PBE0's charges and bond orders, in our DFT code, 4 runs (7 to 12 atoms): 59 to 397 s each on 4 vCPUs (AMD EPYC).", "CCSD(T) in a triple-zeta basis, and MP2 in a quadruple-zeta one, in our DFT code (19 atoms): 37 s on one H200.", "CCSD(T) in a triple-zeta basis, and MP2 in a quadruple-zeta one, in our DFT code (7 atoms): 821 s on 8 vCPUs (AMD EPYC).", "CCSD(T) in a triple-zeta basis, and MP2 in a quadruple-zeta one, in our DFT code (12 atoms): 21 s on 16 vCPUs (AMD EPYC).", "PBE0-D3(BJ) single points of the two unrelaxed fragments, in our DFT code (7 atoms): 13 s on 8 vCPUs (AMD EPYC)."]}